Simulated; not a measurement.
{"molecule": "BH2Et", "what": "How ethylborane ionises, takes up an electron and breaks into ions, in the gas", "formula": "C2H7B", "ligands": {"Et": "ethyl"}, "about": "Each species is calculated as one molecule in vacuum, in its lowest form found. Molecules are chosen to fill series, and some have never been made.", "series": ["The ions of MH2Et, in the gas", "The ions of BEtX2, in the gas", "The ions of BH2X, in the gas", "The ions of BHₙEt, in the gas", "The ions of BH₃₋ₙEtₙ, in the gas", "Ions by the loss of H from MH2Et, in the gas", "Ions by the loss of X from BEtX2, in the gas", "Ions by the loss of H from BH2X, in the gas", "Ions by the loss of H from BH₃₋ₙEtₙ, in the gas", "Ions by the loss of Et from MH2Et, in the gas", "Ions by the loss of Et from BEtX2, in the gas", "Ions by the loss of X from BH2X, in the gas", "Ions by the loss of Et from BHₙEt, in the gas", "Ions by the loss of Et from BH₃₋ₙEtₙ, in the gas"], "method": {"program": "PySCF 2.15.1, with density fitting. Our own code converges most of its orbitals, by direct minimisation, moves the atoms, and does some of its sums in a faster order.", "structures": "Relaxed in ωB97X-D3(BJ) and def2-TZVP (def2-SVP on C and H past 12 atoms), with core potentials beyond Kr, and with diffuse s and p functions for an anion. Differences of its forces gave the harmonic vibrations. Hirshfeld's charges and spins rest on spherical, spin-restricted Hartree–Fock atoms in their ground configurations, with fractional fillings.", "search": "A neutral's shapes, conformers and spins were searched with the learned potential OrbMol-v2, and then with DFT. Each ion was relaxed in its likely spins, first in def2-SVP, from the neutral's structure, from forms that the potential proposed and, with up to 8 atoms, from stretched and bent ones. It's the lowest form that any start reached, even if its bonds changed. Other isomers weren't searched for, and may lie lower.", "energies": "Differences of single points on those structures, with all electrons and scalar relativity (X2C), in x2c-TZVPPall with diffuse s, p and d functions (on H, x2c-TZVPall with a diffuse s). Each electronic state is the lowest found in ωB97X-D3(BJ), and the other methods start from it. Open shells are unrestricted, and so is a singlet where that was found to lower it. The main method is ωB97M-V, whose VV10 term is added after convergence, and B2GP-PLYP is a double hybrid. Each species has the spin that is lowest in ωB97M-V, unless all three other functionals put another lower. PBE0, and r²SCAN more so, tend to spread a hole or an extra electron too widely, which makes such ions too stable. An anion counts only if it holds its electron, in ωB97M-V and at its own structure, since the energy of one that doesn't depends on the basis.", "CCSD(T)": "On BHandHLYP's determinant of the same state, in x2c-QZVPPall with diffuse s to f functions (on H, x2c-TZVPPall with diffuse s and p). The empty orbitals are cut to the natural ones with fillings over about 10⁻⁴, and MP2 adds the rest. The valence is correlated, with the outer core of groups 1 to 12 and the filled d shell of groups 13 and 14. It isn't extrapolated to a complete basis.", "shared_terms": "Every method's value includes the same spin–orbit shift, from two-component X2C with Boettger's screening, in a split-valence basis, with 30% exact and 70% non-collinear Slater exchange, whose spin part is scaled where a transition metal's spin would otherwise change. In tests that scaling itself lowered a state by up to 0.14 eV (2% of an ionisation energy), and which states had it isn't recorded. The shift can also miss much of a degenerate level's lowering, which matters most in small radicals of heavy metals. Adiabatic values and thresholds are for 0 K, with the same unscaled zero-point energies. Vertical ones have none. An affinity is positive where the anion lies below the neutral.", "neutrals_whose_search_was_refined_in_PBE0-D3(BJ)_in_dft": ["BH2Et", "BHEt", "BH2", "C2H5"]}, "checks_against_measurements": ["On 58 measured vertical ionisation energies of main-group molecules (all closed-shell, and mostly halides, hydrides and organics), ωB97M-V is off by a mean of 0.14 eV (1.3%), which passes the limit of 3% that was set beforehand, as do its trends. Its mean signed error is -0.7%, and its largest is 0.64 eV. Its differences between related molecules are 8% off, and 123 of the 123 that are clearly not zero have the right sign. The other methods' mean errors are PBE0-D3(BJ) 2.6% on 58, r²SCAN-D4 3.9% on 58, B2GP-PLYP-D3(BJ) 1.5% on 58, CCSD(T) 0.8% on 57.", "On 34 measured adiabatic ionisation energies of main-group molecules (mostly small hydrides, halides and alkyls, and none of Ga, In, Sn or Zn), ωB97M-V is off by a mean of 0.16 eV (1.6%), which passes the limit of 3% that was set beforehand, as do its trends. Its mean signed error is -1.5%, and its largest is 0.49 eV. Its differences between related molecules are 6% off, and 62 of the 63 that are clearly not zero have the right sign. The other methods' mean errors are PBE0-D3(BJ) 2.0% on 52, r²SCAN-D4 2.6% on 52, B2GP-PLYP-D3(BJ) 1.4% on 52, CCSD(T) 0.7% on 52. Cases that ωB97M-V was probably fitted to don't count for it.", "On 16 measured thresholds of dissociative ionisation (of halomethanes, three hydrides and three carbonyls), ωB97M-V is off by a mean of 0.25 eV (2.1%), which passes the limit of 3% that was set beforehand, as do its trends. It had no case like this one, so this counts as unchecked.", "Vertical affinities and the other thresholds have no check of their own."], "check_of_the_search": "120 of these molecules, of up to 25 atoms, were drawn at random and calculated again from other starts, with twice the search. Of 63 main-group ones, 59 kept their ionisation energies and adiabatic affinity within 0.05 eV (about 0.5% of an ionisation energy), and in 1 a value changed by over 0.2 eV or only one search found the ion. Of 57 with a transition metal, 54 kept their ionisation energies and adiabatic affinity within 0.05 eV (about 0.5% of an ionisation energy), and in none a value changed by over 0.2 eV or only one search found the ion.", "check_in_a_second_code": "Psi4 1.11 repeated ωB97M-V's single points for 56 small molecules drawn at random, from its own first guess and with no search for the electronic state. Of 99 adiabatic ionisation energies and affinities, 88 agree within 0.02 eV (about 0.2% of an ionisation energy, or 1% of an affinity), and 9 differ by over 0.1 eV. In 8 of those Psi4's total energies are the higher, as they would be if it stopped in a higher state. The median difference is 0.3 meV. ", "doubts": ["Some of these results are doubtful; see the notes after them."], "ionisation": {"vertical_ionisation_energy": {"eV": {"ωB97M-V": 11.31, "PBE0-D3(BJ)": 11.08, "r²SCAN-D4": 10.92, "B2GP-PLYP-D3(BJ)": 11.32, "CCSD(T)": 11.47}, "agreement": "They agree on its sign, and span 0.55 eV (5% of ωB97M-V's).", "of_which_eV": {"spin–orbit": 0.0}}, "adiabatic_ionisation_energy": {"eV": {"ωB97M-V": 10.13, "PBE0-D3(BJ)": 9.94, "r²SCAN-D4": 9.85, "B2GP-PLYP-D3(BJ)": 10.15, "CCSD(T)": 10.21}, "agreement": "They agree on its sign, and span 0.36 eV (4% of ωB97M-V's).", "of_which_eV": {"zero-point": -0.05, "spin–orbit": 0.0}}, "the_ion's_relaxation_from_the_neutral's_structure_in_ωB97M-V_eV": -1.13, "the_orbital_that_is_emptied_in_ωB97M-V": {"percent_on": {"C 2p": 48, "H 1s": 29, "B 2p": 18}, "rms_radius_Å": 1.7, "without_that_electron_it_is_a": "doublet"}}, "attachment": {"notes": ["At the neutral's structure, BH2Et⁻ isn't bound in these calculations, so no vertical affinity is given.", "No form of BH2Et⁻ was found that holds its electron and lies less than 1 eV above BH2Et, in ωB97X-D3(BJ) and without zero-point energy."]}, "breaking": {"a_threshold_is": "The least energy that an electron has to bring, for two parts at rest in their lowest forms. An ion can appear later than that, since no barrier or rate of breaking is calculated, and attachment happens only at the molecule's resonances, which aren't calculated either. A negative threshold means that the step gives out energy. To break a bond into neutrals or an ion pair, an electron usually has to excite the molecule first, which can take several eV more than the energy given. Only the breaks that are listed were calculated, and another, such as one within a ligand or the loss of H2 or HX, may need less.", "breaks": [{"parts": [{"species": "BHEt", "name": "ethylhydridoboron", "spins": {"BHEt": "doublet", "BHEt⁺": "singlet", "BHEt⁻": "singlet"}, "in_ωB97M-V_eV": {"adiabatic ionisation energy": 6.72, "adiabatic electron affinity": 0.19}}, {"species": "H", "name": "hydrogen atom", "spins": {"H": "doublet", "H⁺": "singlet", "H⁻": "singlet"}, "in_ωB97M-V_eV": {"adiabatic ionisation energy": 13.45, "adiabatic electron affinity": 0.76}}], "thresholds": [{"bond dissociation energy at 0 K": "BH2Et → BHEt + H", "eV": {"ωB97M-V": 4.47, "PBE0-D3(BJ)": 4.25, "r²SCAN-D4": 4.22, "B2GP-PLYP-D3(BJ)": 4.36, "CCSD(T)": 4.43}, "agreement": "They agree on its sign, and span 0.25 eV (6% of ωB97M-V's).", "of_which_eV": {"zero-point": -0.31, "spin–orbit": 0.0}}, {"dissociative ionisation": "e⁻ + BH2Et → BHEt⁺ + H + 2 e⁻", "eV": {"ωB97M-V": 11.19, "PBE0-D3(BJ)": 11.18, "r²SCAN-D4": 11.21, "B2GP-PLYP-D3(BJ)": 11.16, "CCSD(T)": 11.29}, "agreement": "They agree on its sign, and span 0.13 eV (1% of ωB97M-V's).", "of_which_eV": {"zero-point": -0.27, "spin–orbit": 0.0}, "dissociation_energy_of_BH2Et⁺_into_these_in_ωB97M-V_eV": 1.06}, {"dissociative ionisation": "e⁻ + BH2Et → BHEt + H⁺ + 2 e⁻", "eV": {"ωB97M-V": 17.92, "PBE0-D3(BJ)": 17.89, "r²SCAN-D4": 17.82, "B2GP-PLYP-D3(BJ)": 17.93, "CCSD(T)": 18.03}, "agreement": "They agree on its sign, and span 0.21 eV (1% of ωB97M-V's).", "of_which_eV": {"zero-point": -0.31, "spin–orbit": 0.0}, "dissociation_energy_of_BH2Et⁺_into_these_in_ωB97M-V_eV": 7.79}, {"dissociative attachment": "e⁻ + BH2Et → BHEt⁻ + H", "eV": {"ωB97M-V": 4.28, "PBE0-D3(BJ)": 4.23, "r²SCAN-D4": 4.24, "B2GP-PLYP-D3(BJ)": 4.32, "CCSD(T)": 4.2}, "agreement": "They agree on its sign, and span 0.12 eV (3% of ωB97M-V's).", "of_which_eV": {"zero-point": -0.35, "spin–orbit": 0.0}}, {"dissociative attachment": "e⁻ + BH2Et → BHEt + H⁻", "eV": {"ωB97M-V": 3.71, "PBE0-D3(BJ)": 3.67, "r²SCAN-D4": 3.54, "B2GP-PLYP-D3(BJ)": 3.85, "CCSD(T)": 3.71}, "agreement": "They agree on its sign, and span 0.31 eV (8% of ωB97M-V's).", "of_which_eV": {"zero-point": -0.31, "spin–orbit": 0.0}}, {"ion pair": "e⁻ + BH2Et → BHEt⁺ + H⁻ + e⁻", "eV": {"ωB97M-V": 10.43, "PBE0-D3(BJ)": 10.6, "r²SCAN-D4": 10.53, "B2GP-PLYP-D3(BJ)": 10.66, "CCSD(T)": 10.57}, "agreement": "They agree on its sign, and span 0.23 eV (2% of ωB97M-V's).", "of_which_eV": {"zero-point": -0.27, "spin–orbit": 0.0}}]}, {"parts": [{"species": "BH2", "name": "boron dihydride", "spins": {"BH2": "doublet", "BH2⁺": "singlet", "BH2⁻": "triplet"}, "in_ωB97M-V_eV": {"adiabatic ionisation energy": 8.16, "adiabatic electron affinity": 0.27}}, {"species": "C2H5", "name": "ethyl radical", "spins": {"C2H5": "doublet", "C2H5⁺": "singlet", "C2H5⁻": "singlet"}, "in_ωB97M-V_eV": {"adiabatic ionisation energy": 7.99, "adiabatic electron affinity": -0.24}}], "thresholds": [{"bond dissociation energy at 0 K": "BH2Et → BH2 + C2H5", "eV": {"ωB97M-V": 4.41, "PBE0-D3(BJ)": 4.23, "r²SCAN-D4": 4.02, "B2GP-PLYP-D3(BJ)": 4.24, "CCSD(T)": 4.33}, "agreement": "They agree on its sign, and span 0.39 eV (9% of ωB97M-V's).", "of_which_eV": {"zero-point": -0.3, "spin–orbit": 0.0}}, {"dissociative ionisation": "e⁻ + BH2Et → BH2⁺ + C2H5 + 2 e⁻", "eV": {"ωB97M-V": 12.57, "PBE0-D3(BJ)": 12.66, "r²SCAN-D4": 12.57, "B2GP-PLYP-D3(BJ)": 12.45, "CCSD(T)": 12.54}, "agreement": "They agree on its sign, and span 0.21 eV (2% of ωB97M-V's).", "of_which_eV": {"zero-point": -0.22, "spin–orbit": 0.0}, "dissociation_energy_of_BH2Et⁺_into_these_in_ωB97M-V_eV": 2.44}, {"dissociative ionisation": "e⁻ + BH2Et → BH2 + C2H5⁺ + 2 e⁻", "eV": {"ωB97M-V": 12.4, "PBE0-D3(BJ)": 12.4, "r²SCAN-D4": 12.31, "B2GP-PLYP-D3(BJ)": 12.33, "CCSD(T)": 12.42}, "agreement": "They agree on its sign, and span 0.11 eV (1% of ωB97M-V's).", "of_which_eV": {"zero-point": -0.26, "spin–orbit": 0.0}, "dissociation_energy_of_BH2Et⁺_into_these_in_ωB97M-V_eV": 2.27}, {"dissociative attachment": "e⁻ + BH2Et → BH2⁻ + C2H5", "eV": {"ωB97M-V": 4.14, "PBE0-D3(BJ)": 3.83, "r²SCAN-D4": 3.53, "B2GP-PLYP-D3(BJ)": 4.1, "CCSD(T)": 4.07}, "agreement": "They agree on its sign, and span 0.61 eV (15% of ωB97M-V's).", "of_which_eV": {"zero-point": -0.32, "spin–orbit": 0.0}}, {"dissociative attachment": "e⁻ + BH2Et → BH2 + C2H5⁻", "eV": {"ωB97M-V": 4.65, "PBE0-D3(BJ)": 4.62, "r²SCAN-D4": 4.46, "B2GP-PLYP-D3(BJ)": 4.58, "CCSD(T)": 4.55}, "agreement": "They agree on its sign, and span 0.19 eV (4% of ωB97M-V's).", "of_which_eV": {"zero-point": -0.34, "spin–orbit": 0.0}}, {"ion pair": "e⁻ + BH2Et → BH2⁻ + C2H5⁺ + e⁻", "eV": {"ωB97M-V": 12.13, "PBE0-D3(BJ)": 12.0, "r²SCAN-D4": 11.82, "B2GP-PLYP-D3(BJ)": 12.19, "CCSD(T)": 12.16}, "agreement": "They agree on its sign, and span 0.37 eV (3% of ωB97M-V's).", "of_which_eV": {"zero-point": -0.28, "spin–orbit": 0.0}}]}], "notes": ["In ωB97M-V the lowest dissociative ionisation here is e⁻ + BH2Et → BHEt⁺ + H + 2 e⁻, at 11.19 eV. It's the lowest in the other methods too.", "In ωB97M-V the lowest dissociative attachment here is e⁻ + BH2Et → BHEt + H⁻, at 3.71 eV. It's the lowest in the other methods too."]}, "structures": [{"species": "BH2Et", "spin": "singlet", "in_ωB97X-D3(BJ)": {"parts": [{"part": "B", "count": 1, "Hirshfeld_charge_e": 0.17}, {"part": "H", "count": 2, "distances_Å": {"B–H": 1.2}, "Hirshfeld_charge_e": -0.06}, {"part": "Et", "count": 1, "distances_Å": {"B–C": 1.558}, "Hirshfeld_charge_e": -0.05}], "angles_degrees": {"C–B–H": [120, 121], "H–B–H": [118]}, "zero_point_energy_eV": 2.315, "atoms_Å": "B 0.000 0.000 0.000; H 0.408 0.560 0.980; H -1.186 -0.082 -0.160; C 2.456 -0.665 -0.710; C 0.975 -0.554 -1.081; H 2.605 -1.404 0.082; H 3.071 -0.966 -1.562; H 2.838 0.290 -0.340; H 0.595 -1.492 -1.504; H 0.846 0.168 -1.909"}}, {"species": "BH2Et⁺", "spin": "doublet", "⟨S²⟩_in_ωB97M-V": 0.75, "starts_relaxed": {"by the learned potential": 22, "by DFT": 2}, "in_ωB97X-D3(BJ)": {"parts": [{"part": "B", "count": 1, "Hirshfeld_charge_e": 0.24, "Hirshfeld_spin": 0.23}, {"part": "H", "count": 1, "distances_Å": {"B–H": 1.178}, "Hirshfeld_charge_e": 0.01, "Hirshfeld_spin": 0.01}, {"part": "H", "count": 1, "distances_Å": {"B–H": 1.19}, "Hirshfeld_charge_e": 0.03, "Hirshfeld_spin": 0.06}, {"part": "Et", "count": 1, "distances_Å": {"B–C": 1.741}, "Hirshfeld_charge_e": 0.72, "Hirshfeld_spin": 0.7}], "angles_degrees": {"C–B–H": [101, 118], "H–B–H": [133]}, "zero_point_energy_eV": 2.261, "atoms_Å": "B 0.000 0.000 0.000; H 0.092 1.174 0.055; H -0.720 -0.790 0.524; C 1.531 -0.821 -0.657; C 0.279 -0.777 -1.532; H 1.788 -1.851 -0.421; H 2.328 -0.237 -1.123; H 1.465 -0.325 0.377; H -0.166 -1.732 -1.782; H 0.083 0.058 -2.205"}}], "notes_on_the_results": {"doubts": ["The methods disagree on the spin of BHEt⁻: the triplet is lower in r²SCAN-D4, by up to 0.13 eV. The relaxed BHEt⁻ is taken as the singlet in every method.", "The singlet of BH2⁻ lies too close to its triplet to be sure of its spin."]}, "run_times": ["ωB97X-D3(BJ) relaxations of a neutral species, with its vibrations, and its single points in four functionals and with spin–orbit coupling, and its ions at that structure, its Hartree–Fock orbitals and its dipole in small fields, in PySCF, 5 runs (1 to 10 atoms): 6 to 247 s each on 4 vCPUs (AMD EPYC).", "CCSD(T) in a quadruple-zeta basis, in PySCF, 14 runs (1 to 10 atoms): 4 to 86 s each on 4 vCPUs (AMD EPYC, Intel Xeon).", "search over the ions' shapes, conformers and spins, with the learned potential OrbMol-v2, 4 runs (3 to 10 atoms): 17 to 40 s each on 4 vCPUs (AMD EPYC).", "ωB97X-D3(BJ) relaxations of a cation, with its vibrations, and its single points in four functionals and with spin–orbit coupling, in PySCF, 5 runs (1 to 10 atoms): 4 to 221 s each on 4 vCPUs (AMD EPYC, Intel Xeon).", "ωB97X-D3(BJ) relaxations of an anion, in PySCF (10 atoms): 69 s on 4 vCPUs (AMD EPYC).", "ωB97X-D3(BJ) relaxations of an anion, with its vibrations, and its single points in four functionals and with spin–orbit coupling, in PySCF, 4 runs (1 to 9 atoms): 4 to 252 s each on 4 vCPUs (AMD EPYC, Intel Xeon)."]}